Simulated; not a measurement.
{"molecule": "HfCl4(C2H4)", "what": "How tetrachloro(ethylene)hafnium ionises, takes up an electron and breaks into ions, in the gas", "formula": "C2H4Cl4Hf", "ligands": {"C2H4": "ethylene"}, "about": "Each species is calculated as one molecule in vacuum, in its lowest form found. Molecules are chosen to fill series, and some have never been made.", "series": ["The ions of HfCl4L (L neutral), in the gas", "Ions by the loss of Cl from HfCl4L (L neutral), in the gas", "Ions by the loss of L from HfCl4L (L neutral), in the gas"], "method": {"program": "PySCF 2.15.1, with density fitting. Our own code converges most of its orbitals, by direct minimisation, moves the atoms, and does some of its sums in a faster order.", "structures": "Relaxed in ωB97X-D3(BJ) and def2-TZVP (def2-SVP on C and H past 12 atoms), with core potentials beyond Kr, and with diffuse s and p functions for an anion. Differences of its forces gave the harmonic vibrations. Hirshfeld's charges and spins rest on spherical, spin-restricted Hartree–Fock atoms in their ground configurations, with fractional fillings.", "search": "A neutral's shapes, conformers and spins were searched with the learned potential OrbMol-v2, and then with DFT. Each ion was relaxed in its likely spins, first in def2-SVP, from the neutral's structure, from forms that the potential proposed and, with up to 8 atoms, from stretched and bent ones. It's the lowest form that any start reached, even if its bonds changed. Other isomers weren't searched for, and may lie lower.", "energies": "Differences of single points on those structures, with all electrons and scalar relativity (X2C), in x2c-TZVPPall with diffuse s, p and d functions (on H, x2c-TZVPall with a diffuse s). Each electronic state is the lowest found in ωB97X-D3(BJ), and the other methods start from it. Open shells are unrestricted, and so is a singlet where that was found to lower it. The main method is ωB97M-V, whose VV10 term is added after convergence, and B2GP-PLYP is a double hybrid. Each species has the spin that is lowest in ωB97M-V, unless all three other functionals put another lower. PBE0, and r²SCAN more so, tend to spread a hole or an extra electron too widely, which makes such ions too stable. An anion counts only if it holds its electron, in ωB97M-V and at its own structure, since the energy of one that doesn't depends on the basis.", "CCSD(T)": "On BHandHLYP's determinant of the same state, in x2c-QZVPPall with diffuse s to f functions (on H, x2c-TZVPPall with diffuse s and p). The empty orbitals are cut to the natural ones with fillings over about 10⁻⁴, and MP2 adds the rest. The valence is correlated, with the outer core of groups 1 to 12 and the filled d shell of groups 13 and 14. It isn't extrapolated to a complete basis.", "shared_terms": "Every method's value includes the same spin–orbit shift, from two-component X2C with Boettger's screening, in a split-valence basis, with 30% exact and 70% non-collinear Slater exchange, whose spin part is scaled where a transition metal's spin would otherwise change. In tests that scaling itself lowered a state by up to 0.14 eV (2% of an ionisation energy), and which states had it isn't recorded. The shift can also miss much of a degenerate level's lowering, which matters most in small radicals of heavy metals. Adiabatic values and thresholds are for 0 K, with the same unscaled zero-point energies. Vertical ones have none. An affinity is positive where the anion lies below the neutral.", "neutrals_whose_search_was_refined_in_PBE0-D3(BJ)_in_dft": ["HfCl4(C2H4)", "HfCl4", "C2H4"]}, "checks_against_measurements": ["On 24 measured vertical ionisation energies of transition metals' compounds (d⁰ and d¹⁰ halides and oxides, metallocenes and two carbonyls), ωB97M-V is off by a mean of 0.22 eV (2.3%), which passes the limit of 5% that was set beforehand, as do its trends. It had no case like this one, so this counts as unchecked.", "On 23 measured adiabatic ionisation energies of transition metals' compounds (small oxides, carbonyls, Cp compounds and three monofluorides), ωB97M-V is off by a mean of 0.22 eV (2.9%), which passes the limit of 5% that was set beforehand, as do its trends. It had no case like this one, so this counts as unchecked.", "On 36 measured adiabatic electron affinities of transition metals' compounds (mostly oxides and carbonyls, with only two halides), ωB97M-V is off by a mean of 0.20 eV (9.8%), which passes the limit of 12% that was set beforehand, as do its trends. It had no case like this one, so this counts as unchecked.", "On 14 measured vertical detachment energies (two thirds of them of metal halides' closed-shell anions), ωB97M-V is off by a mean of 0.13 eV (2.7%), but that is too few to judge. It gave no value for 1 more. Its mean signed error is -2.0%, and its largest is 0.22 eV. Its differences between related molecules are 17% off, and 5 of the 5 that are clearly not zero have the right sign. The other methods' mean errors are PBE0-D3(BJ) 11.1% on 14, r²SCAN-D4 15.0% on 14, B2GP-PLYP-D3(BJ) 5.4% on 14, CCSD(T) 1.2% on 14.", "On 16 measured thresholds of dissociative ionisation (of halomethanes, three hydrides and three carbonyls), ωB97M-V is off by a mean of 0.25 eV (2.1%), which passes the limit of 3% that was set beforehand, as do its trends. It had no case like this one, so this counts as unchecked.", "Vertical affinities and the other thresholds have no check of their own."], "check_of_the_search": "120 of these molecules, of up to 25 atoms, were drawn at random and calculated again from other starts, with twice the search. Of 63 main-group ones, 59 kept their ionisation energies and adiabatic affinity within 0.05 eV (about 0.5% of an ionisation energy), and in 1 a value changed by over 0.2 eV or only one search found the ion. Of 57 with a transition metal, 54 kept their ionisation energies and adiabatic affinity within 0.05 eV (about 0.5% of an ionisation energy), and in none a value changed by over 0.2 eV or only one search found the ion.", "check_in_a_second_code": "Psi4 1.11 repeated ωB97M-V's single points for 56 small molecules drawn at random, from its own first guess and with no search for the electronic state. Of 99 adiabatic ionisation energies and affinities, 88 agree within 0.02 eV (about 0.2% of an ionisation energy, or 1% of an affinity), and 9 differ by over 0.1 eV. In 8 of those Psi4's total energies are the higher, as they would be if it stopped in a higher state. The median difference is 0.3 meV. ", "ionisation": {"vertical_ionisation_energy": {"eV": {"ωB97M-V": 10.85, "PBE0-D3(BJ)": 10.45, "r²SCAN-D4": 10.19, "B2GP-PLYP-D3(BJ)": 10.84, "CCSD(T)": 11.05}, "agreement": "They agree on its sign, and span 0.86 eV (8% of ωB97M-V's).", "of_which_eV": {"spin–orbit": 0.0}}, "adiabatic_ionisation_energy": {"the_ion_is": "rearranged", "eV": {"ωB97M-V": 9.78, "PBE0-D3(BJ)": 9.59, "r²SCAN-D4": 9.5, "B2GP-PLYP-D3(BJ)": 9.81, "CCSD(T)": 9.95}, "agreement": "They agree on its sign, and span 0.45 eV (5% of ωB97M-V's).", "of_which_eV": {"zero-point": -0.04, "spin–orbit": 0.0}}, "the_ion's_relaxation_from_the_neutral's_structure_in_ωB97M-V_eV": -1.03, "the_orbital_that_is_emptied_in_ωB97M-V": {"percent_on": {"C 2p": 53, "Cl 3p": 44}, "rms_radius_Å": 2.4, "without_that_electron_it_is_a": "doublet"}, "notes": ["HfCl4(C2H4)⁺ has 2 stretched or broken Hf–C bonds (3.93, 4.24 Å). Without the long bonds, its pieces are HfCl4 (Hirshfeld charge +0.43) and C2H4 (Hirshfeld charge +0.57). They share the spin, and are closest at Cl and C (2.40 Å). DFT tends to favour such a sharing of the charge falsely.", "A spectrum is unlikely to show the adiabatic value, since that form is so unlike the neutral, and a barrier may lie between them."]}, "attachment": {"vertical_electron_affinity": {"eV": {"ωB97M-V": 0.75, "PBE0-D3(BJ)": 0.84, "r²SCAN-D4": 0.85, "B2GP-PLYP-D3(BJ)": 0.61, "CCSD(T)": 0.62}, "agreement": "They agree on its sign, and span 0.24 eV (32% of ωB97M-V's).", "of_which_eV": {"spin–orbit": 0.02}}, "adiabatic_electron_affinity": {"eV": {"ωB97M-V": 1.98, "PBE0-D3(BJ)": 2.03, "r²SCAN-D4": 2.06, "B2GP-PLYP-D3(BJ)": 1.93, "CCSD(T)": 1.95}, "agreement": "They agree on its sign, and span 0.13 eV (7% of ωB97M-V's).", "of_which_eV": {"zero-point": 0.06, "spin–orbit": 0.0}}, "anion's_vertical_detachment_energy": {"eV": {"ωB97M-V": 3.29, "PBE0-D3(BJ)": 3.32, "r²SCAN-D4": 3.28, "B2GP-PLYP-D3(BJ)": 3.23, "CCSD(T)": 3.21}, "agreement": "They agree on its sign, and span 0.11 eV (3% of ωB97M-V's).", "of_which_eV": {"spin–orbit": 0.0}}, "the_ion's_relaxation_from_the_neutral's_structure_in_ωB97M-V_eV": -1.19, "the_extra_electron's_orbital_in_the_relaxed_anion_in_ωB97M-V": {"percent_on": {"C 2p": 59, "Hf 5d": 22, "Cl 3p": 10, "beyond the free atoms' filled and partly filled shells": 5}, "rms_radius_Å": 1.9, "without_that_electron_it_is_a": "singlet"}}, "breaking": {"a_threshold_is": "The least energy that an electron has to bring, for two parts at rest in their lowest forms. An ion can appear later than that, since no barrier or rate of breaking is calculated, and attachment happens only at the molecule's resonances, which aren't calculated either. A negative threshold means that the step gives out energy. To break a bond into neutrals or an ion pair, an electron usually has to excite the molecule first, which can take several eV more than the energy given. Only the breaks that are listed were calculated, and another, such as one within a ligand or the loss of H2 or HX, may need less.", "breaks": [{"parts": [{"species": "HfCl3(C2H4)", "name": "trichloro(ethylene)hafnium", "spins": {"HfCl3(C2H4)": "doublet", "HfCl3(C2H4)⁺": "singlet", "HfCl3(C2H4)⁻": "singlet"}, "in_ωB97M-V_eV": {"adiabatic ionisation energy": 7.09, "adiabatic electron affinity": 2.46}}, {"species": "Cl", "name": "chlorine atom", "spins": {"Cl": "doublet", "Cl⁺": "triplet", "Cl⁻": "singlet"}, "in_ωB97M-V_eV": {"adiabatic ionisation energy": 12.99, "adiabatic electron affinity": 3.59}}], "thresholds": [{"bond dissociation energy at 0 K": "HfCl4(C2H4) → HfCl3(C2H4) + Cl", "eV": {"ωB97M-V": 4.17, "PBE0-D3(BJ)": 3.99, "r²SCAN-D4": 4.02, "B2GP-PLYP-D3(BJ)": 4.2, "CCSD(T)": 4.21}, "agreement": "They agree on its sign, and span 0.22 eV (5% of ωB97M-V's).", "of_which_eV": {"zero-point": -0.09, "spin–orbit": -0.06}}, {"dissociative ionisation": "e⁻ + HfCl4(C2H4) → HfCl3(C2H4)⁺ + Cl + 2 e⁻", "eV": {"ωB97M-V": 11.26, "PBE0-D3(BJ)": 11.2, "r²SCAN-D4": 11.24, "B2GP-PLYP-D3(BJ)": 11.25, "CCSD(T)": 11.26}, "agreement": "They agree on its sign, and span 0.06 eV (1% of ωB97M-V's).", "of_which_eV": {"zero-point": -0.05, "spin–orbit": -0.06}, "dissociation_energy_of_HfCl4(C2H4)⁺_into_these_in_ωB97M-V_eV": 1.49}, {"dissociative ionisation": "e⁻ + HfCl4(C2H4) → HfCl3(C2H4) + Cl⁺ + 2 e⁻", "eV": {"ωB97M-V": 17.16, "PBE0-D3(BJ)": 16.97, "r²SCAN-D4": 17.05, "B2GP-PLYP-D3(BJ)": 17.08, "CCSD(T)": 17.11}, "agreement": "They agree on its sign, and span 0.19 eV (1% of ωB97M-V's).", "of_which_eV": {"zero-point": -0.09, "spin–orbit": -0.03}, "dissociation_energy_of_HfCl4(C2H4)⁺_into_these_in_ωB97M-V_eV": 7.38}, {"dissociative attachment": "e⁻ + HfCl4(C2H4) → HfCl3(C2H4)⁻ + Cl", "eV": {"ωB97M-V": 1.71, "PBE0-D3(BJ)": 1.67, "r²SCAN-D4": 1.75, "B2GP-PLYP-D3(BJ)": 1.8, "CCSD(T)": 1.71}, "agreement": "They agree on its sign, and span 0.13 eV (8% of ωB97M-V's).", "of_which_eV": {"zero-point": -0.14, "spin–orbit": -0.06}, "dissociation_energy_of_HfCl4(C2H4)⁻_into_these_in_ωB97M-V_eV": 3.69}, {"dissociative attachment": "e⁻ + HfCl4(C2H4) → HfCl3(C2H4) + Cl⁻", "eV": {"ωB97M-V": 0.59, "PBE0-D3(BJ)": 0.47, "r²SCAN-D4": 0.45, "B2GP-PLYP-D3(BJ)": 0.69, "CCSD(T)": 0.69}, "agreement": "They agree on its sign, and span 0.24 eV (41% of ωB97M-V's).", "of_which_eV": {"zero-point": -0.09, "spin–orbit": -0.02}, "dissociation_energy_of_HfCl4(C2H4)⁻_into_these_in_ωB97M-V_eV": 2.57}, {"ion pair": "e⁻ + HfCl4(C2H4) → HfCl3(C2H4)⁺ + Cl⁻ + e⁻", "eV": {"ωB97M-V": 7.68, "PBE0-D3(BJ)": 7.68, "r²SCAN-D4": 7.67, "B2GP-PLYP-D3(BJ)": 7.74, "CCSD(T)": 7.74}, "agreement": "They agree on its sign, and span 0.07 eV (1% of ωB97M-V's).", "of_which_eV": {"zero-point": -0.05, "spin–orbit": -0.02}}]}, {"parts": [{"species": "HfCl4", "name": "hafnium tetrachloride", "spins": {"HfCl4": "singlet", "HfCl4⁺": "doublet", "HfCl4⁻": "doublet"}, "in_ωB97M-V_eV": {"adiabatic ionisation energy": 11.42, "adiabatic electron affinity": 1.18}}, {"species": "C2H4", "name": "ethylene", "spins": {"C2H4": "singlet", "C2H4⁺": "doublet"}, "in_ωB97M-V_eV": {"adiabatic ionisation energy": 10.23}, "notes": ["No form of C2H4⁻ was found that holds its electron and lies less than 1 eV above C2H4, in ωB97X-D3(BJ) and without zero-point energy."]}], "thresholds": [{"bond dissociation energy at 0 K": "HfCl4(C2H4) → HfCl4 + C2H4", "eV": {"ωB97M-V": 0.21, "PBE0-D3(BJ)": 0.21, "r²SCAN-D4": 0.17, "B2GP-PLYP-D3(BJ)": 0.23, "CCSD(T)": 0.17}, "agreement": "They agree on its sign, and span 0.06 eV (29% of ωB97M-V's).", "of_which_eV": {"zero-point": -0.07, "spin–orbit": 0.0}}, {"dissociative ionisation": "e⁻ + HfCl4(C2H4) → HfCl4⁺ + C2H4 + 2 e⁻", "eV": {"ωB97M-V": 11.62, "PBE0-D3(BJ)": 11.44, "r²SCAN-D4": 11.37, "B2GP-PLYP-D3(BJ)": 11.65, "CCSD(T)": 11.68}, "agreement": "They agree on its sign, and span 0.31 eV (3% of ωB97M-V's).", "of_which_eV": {"zero-point": -0.08, "spin–orbit": 0.01}, "dissociation_energy_of_HfCl4(C2H4)⁺_into_these_in_ωB97M-V_eV": 1.85}, {"dissociative ionisation": "e⁻ + HfCl4(C2H4) → HfCl4 + C2H4⁺ + 2 e⁻", "eV": {"ωB97M-V": 10.44, "PBE0-D3(BJ)": 10.42, "r²SCAN-D4": 10.34, "B2GP-PLYP-D3(BJ)": 10.51, "CCSD(T)": 10.64}, "agreement": "They agree on its sign, and span 0.30 eV (3% of ωB97M-V's).", "of_which_eV": {"zero-point": -0.14, "spin–orbit": 0.0}, "dissociation_energy_of_HfCl4(C2H4)⁺_into_these_in_ωB97M-V_eV": 0.67}, {"dissociative attachment": "e⁻ + HfCl4(C2H4) → HfCl4⁻ + C2H4", "eV": {"ωB97M-V": -0.97, "PBE0-D3(BJ)": -0.92, "r²SCAN-D4": -0.95, "B2GP-PLYP-D3(BJ)": -0.84, "CCSD(T)": -0.97}, "agreement": "They agree on its sign, and span 0.13 eV (13% of ωB97M-V's).", "of_which_eV": {"zero-point": -0.1, "spin–orbit": 0.02}, "dissociation_energy_of_HfCl4(C2H4)⁻_into_these_in_ωB97M-V_eV": 1.02}, {"ion pair": "e⁻ + HfCl4(C2H4) → HfCl4⁻ + C2H4⁺ + e⁻", "eV": {"ωB97M-V": 9.27, "PBE0-D3(BJ)": 9.29, "r²SCAN-D4": 9.22, "B2GP-PLYP-D3(BJ)": 9.44, "CCSD(T)": 9.5}, "agreement": "They agree on its sign, and span 0.28 eV (3% of ωB97M-V's).", "of_which_eV": {"zero-point": -0.16, "spin–orbit": 0.02}}]}], "notes": ["In ωB97M-V the lowest dissociative ionisation here is e⁻ + HfCl4(C2H4) → HfCl4 + C2H4⁺ + 2 e⁻, at 10.44 eV. It's the lowest in the other methods too.", "In ωB97M-V the lowest dissociative attachment here is e⁻ + HfCl4(C2H4) → HfCl4⁻ + C2H4, at -0.97 eV. It's the lowest in the other methods too."]}, "structures": [{"species": "HfCl4(C2H4)", "spin": "singlet", "in_ωB97X-D3(BJ)": {"parts": [{"part": "Hf", "count": 1, "Hirshfeld_charge_e": 0.61}, {"part": "Cl", "count": 3, "distances_Å": {"Hf–Cl": 2.337}, "Hirshfeld_charge_e": -0.18}, {"part": "Cl", "count": 1, "distances_Å": {"Hf–Cl": 2.317}, "Hirshfeld_charge_e": -0.18}, {"part": "C2H4", "count": 1, "distances_Å": {"Hf–C": [3.014, 3.015]}, "Hirshfeld_charge_e": 0.1}], "angles_degrees": {"C2H4–Hf–Cl": [77, 82, 83, 176], "Cl–Hf–Cl": [99, 100, 116, 118]}, "zero_point_energy_eV": 1.604, "atoms_Å": "Hf 0.000 0.000 0.000; Cl 2.005 -1.067 -0.552; Cl -0.561 0.874 -2.072; Cl -1.845 -1.393 0.337; Cl 0.112 2.004 1.212; C 1.364 -0.861 2.547; C 0.072 -0.970 2.852; H 1.871 0.099 2.552; H 1.967 -1.731 2.316; H -0.421 -1.935 2.882; H -0.524 -0.104 3.120"}}, {"species": "HfCl4(C2H4)⁺", "spin": "doublet", "⟨S²⟩_in_ωB97M-V": 0.76, "starts_relaxed": {"by the learned potential": 22, "by DFT": 2}, "in_ωB97X-D3(BJ)": {"parts": [{"part": "Hf", "count": 1, "Hirshfeld_charge_e": 0.72, "Hirshfeld_spin": 0.02}, {"part": "Cl", "count": 2, "distances_Å": {"Hf–Cl": 2.283}, "Hirshfeld_charge_e": -0.09, "Hirshfeld_spin": 0.0}, {"part": "Cl", "count": 1, "distances_Å": {"Hf–Cl": 2.307}, "Hirshfeld_charge_e": -0.12, "Hirshfeld_spin": 0.0}, {"part": "Cl", "count": 1, "distances_Å": {"Hf–Cl": 2.431}, "Hirshfeld_charge_e": 0.01, "Hirshfeld_spin": 0.23}, {"part": "C2H4", "count": 1, "distances_Å": {"Hf–C": [3.93, 4.239]}, "Hirshfeld_charge_e": 0.57, "Hirshfeld_spin": 0.75}], "angles_degrees": {"C2H4–Hf–Cl": [38, 64, 117, 127], "Cl–Hf–Cl": [101, 109, 112, 113]}, "zero_point_energy_eV": 1.562, "atoms_Å": "Hf 0.000 0.000 0.000; Cl 1.933 -0.120 -1.208; Cl -1.803 -0.849 -1.114; Cl 0.236 -0.922 2.101; Cl -0.426 2.329 0.551; C 0.586 2.621 3.280; C -0.758 2.520 2.920; H 1.084 3.584 3.303; H 1.160 1.732 3.523; H -1.276 1.572 3.015; H -1.361 3.412 2.788"}}, {"species": "HfCl4(C2H4)⁻", "spin": "doublet", "⟨S²⟩_in_ωB97M-V": 0.75, "starts_relaxed": {"by the learned potential": 22, "by DFT": 2}, "in_ωB97X-D3(BJ)": {"parts": [{"part": "Hf", "count": 1, "Hirshfeld_charge_e": 0.49, "Hirshfeld_spin": 0.29}, {"part": "Cl", "count": 2, "distances_Å": {"Hf–Cl": 2.446}, "Hirshfeld_charge_e": -0.32, "Hirshfeld_spin": 0.01}, {"part": "Cl", "count": 2, "distances_Å": {"Hf–Cl": 2.413}, "Hirshfeld_charge_e": -0.31, "Hirshfeld_spin": 0.03}, {"part": "C2H4", "count": 1, "distances_Å": {"Hf–C": [2.397, 2.398]}, "Hirshfeld_charge_e": -0.23, "Hirshfeld_spin": 0.64}], "angles_degrees": {"C2H4–Hf–Cl": [86, 121], "Cl–Hf–Cl": [92, 118, 171]}, "zero_point_energy_eV": 1.541, "atoms_Å": "Hf 0.000 0.000 0.000; Cl -0.303 -2.388 -0.434; Cl 1.117 0.337 -2.112; Cl -2.381 0.377 0.105; Cl 0.489 2.283 0.731; C 0.571 -0.659 2.233; C 1.766 -0.668 1.478; H 0.044 -1.586 2.427; H 0.340 0.185 2.874; H 2.454 0.169 1.538; H 2.157 -1.602 1.090"}}], "run_times": ["ωB97X-D3(BJ) relaxations of a neutral species, with its vibrations, and its single points in four functionals and with spin–orbit coupling, and its ions at that structure, its Hartree–Fock orbitals and its dipole in small fields, in PySCF, 3 runs (5 to 11 atoms): 891 to 1,280 s each on 8 vCPUs (AMD EPYC, Intel Xeon).", "CCSD(T) in a quadruple-zeta basis, in PySCF, 6 runs (11 atoms): 701 to 8,723 s each on 32 vCPUs (AMD EPYC, Intel Xeon).", "search over the ions' shapes, conformers and spins, with the learned potential OrbMol-v2, 4 runs (5 to 11 atoms): 21 to 61 s each on 4 vCPUs (AMD EPYC).", "ωB97X-D3(BJ) relaxations of a cation, with its vibrations, and its single points in four functionals and with spin–orbit coupling, in PySCF, 3 runs (5 to 11 atoms): 657 to 1,822 s each on 8 vCPUs (AMD EPYC).", "ωB97X-D3(BJ) relaxations of an anion, with its vibrations, and its single points in four functionals and with spin–orbit coupling, in PySCF, 3 runs (5 to 11 atoms): 615 to 2,332 s each on 8 vCPUs (AMD EPYC, Intel Xeon).", "search over shapes, conformers and spins, with the learned potential OrbMol-v2 (10 atoms): 51 s on 4 vCPUs (AMD EPYC).", "CCSD(T) in a quadruple-zeta basis, in PySCF, 12 runs (5 to 10 atoms): 319 to 4,103 s each on 16 vCPUs (AMD EPYC, Intel Xeon).", "ωB97X-D3(BJ) relaxations of a neutral species, with its vibrations, and its single points in four functionals and with spin–orbit coupling, and its ions at that structure, its Hartree–Fock orbitals and its dipole in small fields, in PySCF, 2 runs (1 to 6 atoms): 20 to 58 s each on 4 vCPUs (AMD EPYC).", "CCSD(T) in a quadruple-zeta basis, in PySCF, 5 runs (1 to 6 atoms): 6 to 25 s each on 4 vCPUs (AMD EPYC).", "ωB97X-D3(BJ) relaxations of a cation, with its vibrations, and its single points in four functionals and with spin–orbit coupling, in PySCF, 2 runs (1 to 6 atoms): 14 to 63 s each on 4 vCPUs (AMD EPYC).", "ωB97X-D3(BJ) relaxations of an anion, with its vibrations, and its single points in four functionals and with spin–orbit coupling, in PySCF (1 atoms): 13 s on 4 vCPUs (AMD EPYC).", "ωB97X-D3(BJ) relaxations of an anion, in PySCF (6 atoms): 246 s on 4 vCPUs (Intel Xeon)."]}